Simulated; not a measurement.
{"material": "amorphous Al₅₅Si₂₉Na₁₆ oxide", "nominal_atomic_percent": {"Al": 22.13, "Na": 6.44, "O": 59.76, "Si": 11.67}, "how_its_cells_were_made": "The learned potential PET-MAD-S 1.6 cooled 6 melts of about 102 atoms (starting temperature 3700 to 4300 K) at 81 to 94 K/ps, with its pressure corrected to DFT's, to 45% of their starting temperature, and then to 300 K in a few ps. VASP, in r²SCAN+rVV10 without spin, then relaxed each glass's atoms and volume at 0 K. Springs kept the hot anions from pairing. So fast a quench leaves more disorder than a real glass has, and the composition may really crystallise or unmix.", "cell": "Number 5 of 6. One cell's values scatter about the glass's.", "atoms_in_the_cell": {"Al": 23, "Na": 7, "O": 62, "Si": 12}, "structure": {"method": "A learned potential's quench, last relaxed in r²SCAN+rVV10 by our DFT code.", "cubic_cell_side_angstrom": 10.987, "positions_angstrom": {"Al": [[3.52, 9.87, 6.48], [7.71, 9.59, 3.39], [3.7, 7.36, 10.67], [6.81, 1.93, 3.28], [10.31, 8.04, 10.27], [2.06, 5.19, 3.6], [9.67, 8.38, 1.8], [9.01, 10.92, 10.87], [2.65, 6.63, 6.48], [6.04, 7.05, 4.72], [0.71, 1.02, 0.44], [7.7, 5.06, 8.93], [5.43, 2.86, 8.74], [5.67, 5.88, 7.26], [6.11, 7.16, 2.01], [1.3, 3.91, 6.52], [1.83, 9.15, 1.86], [8.87, 10.42, 7.52], [6.5, 9.23, 6.47], [7.86, 4.56, 3.41], [0.17, 10.84, 8.65], [9.34, 1.41, 2.54], [6.18, 9.31, 0.35]], "Na": [[9.57, 6.71, 4.36], [3.38, 0.74, 1.73], [10.66, 5.22, 9.1], [4.98, 10.64, 3.85], [10.82, 1.36, 5.64], [3.17, 4.06, 0.93], [4.11, 10.69, 9.12]], "O": [[2.23, 10.01, 7.67], [3.89, 5.89, 7.64], [6.85, 8.87, 1.97], [6.09, 7.41, 6.42], [5.67, 1.47, 1.96], [5.8, 2.11, 10.3], [4.97, 10.67, 0.22], [9.92, 1.09, 0.87], [1.01, 3.78, 3.73], [7.52, 10.99, 6.57], [2.53, 1.68, 3.65], [9.79, 9.43, 0.39], [9.27, 7.41, 9.06], [3.35, 8.2, 5.6], [9.2, 8.73, 3.39], [1.52, 5.4, 1.81], [7.06, 6.4, 3.48], [5.12, 7.85, 0.56], [1.48, 2.33, 1.4], [0.5, 6.75, 10.63], [10.87, 1.45, 3.38], [6.2, 3.72, 3.6], [6.21, 4.37, 8.22], [6.84, 6.62, 8.65], [3.74, 4.68, 3.3], [8.04, 0.31, 3.09], [2.54, 7.73, 0.98], [2.04, 5.26, 5.57], [1.66, 4.61, 8.15], [3.3, 5.7, 10.19], [4.78, 7.46, 3.46], [6.62, 9.08, 4.68], [7.14, 8.91, 9.95], [5.31, 5.38, 5.42], [0.41, 7.97, 1.99], [8.31, 2.78, 2.92], [0.86, 0.98, 9.72], [8.59, 4.77, 5.02], [8.16, 2.51, 6.34], [1.52, 10.62, 1.12], [6.76, 5.9, 0.96], [0.5, 9.12, 9.29], [6.27, 1.33, 4.82], [3.18, 8.45, 9.44], [5.82, 1.76, 7.47], [1.55, 7.42, 7.55], [9.3, 10.91, 9.16], [5.05, 9.78, 7.22], [7.97, 8.85, 7.48], [2.11, 6.97, 3.77], [4.23, 2.95, 5.24], [7.36, 0.14, 0.35], [1.93, 2.3, 6.22], [3.81, 3.44, 8.96], [3.54, 0.29, 5.48], [8.83, 4.78, 7.67], [10.6, 3.56, 6.33], [2.98, 9.39, 3.18], [9.12, 7.14, 0.69], [8.99, 5.11, 2.17], [10.5, 10.69, 7.02], [8.56, 4.86, 10.41]], "Si": [[3.07, 1.81, 5.21], [3.13, 4.87, 8.79], [9.03, 3.92, 6.32], [1.17, 2.37, 3.01], [3.3, 7.99, 3.93], [4.84, 4.18, 4.37], [7.77, 7.95, 8.85], [6.87, 1.48, 6.3], [1.87, 8.65, 8.51], [8.35, 5.68, 0.82], [5.97, 0.99, 0.43], [1.19, 6.75, 1.09]]}}, "density": {"method": "The volume that VASP's r²SCAN+rVV10 gave after the learned potential's quench.", "known_error": "It was 4% from the measured density (root mean square) in 45 oxide glasses and dense films.", "g_per_cm3": 2.64}, "thermal_conductivity": {"method": "Calculated by the harmonic theory of Allen and Feldman, in r²SCAN+rVV10 without spin, by our plane-wave PAW DFT code. That relaxed the cell's atoms again at its volume, to 0.003 eV/Å, and found its force constants by perturbation theory, at 500 eV and Γ. They were interpolated to 4×4×4 wavevectors, with the long-ranged forces of the Born charges. A mode's diffusivity sums its couplings to the others by the heat flux, and we gave that sum's delta function a Gaussian's standard deviation of 1.3 meV, which is four spacings of the lower half of the modes. The modes have Bose–Einstein statistics, and the structure is frozen at every temperature. Anharmonicity, the long free paths of sound waves, any electrons' heat and a film's interfaces are left out.", "known_error": "It usually reads low, and it failed its check on films. For about 55 bulk oxide glasses at room temperature, it gave a median 0.8 of the measured value, and 0.65 to 1.1 for eight in ten. About a quarter of those were measured as diffusivities, which we multiplied by our own heat capacities. For 19 oxide and nitride films the median was 0.8 too, but that range was 0.5 to 1.6, and it predicted the changes between one laboratory's films no better than assuming none. In–Zn and In–Ga–Zn oxides read 0.45 to 0.75, and no oxide of Hf or Zr could be checked. Other temperatures are nearly unchecked, and the cold values can be much lower still, as Si₃N₄'s was at 100 K.", "at_300_k_w_per_m_k": 1.02, "along_x_y_and_z_at_300_k_w_per_m_k": [0.968, 0.985, 1.1], "by_temperature_w_per_m_k": {"100 K": 0.462, "150 K": 0.678, "200 K": 0.83, "250 K": 0.939, "300 K": 1.02, "400 K": 1.12, "500 K": 1.18, "600 K": 1.22}}, "dielectric_response": {"method": "Perturbation theory in r²SCAN+rVV10 by our DFT code, on a shifted 2×2×2 mesh, with the ions' part from the harmonic modes at Γ. One soft mode can dominate that part in a cell.", "known_error": "These weren't themselves checked against measurements. In 356 oxide cells both constants were a median 2% above those of a method in VASP, whose static constant erred by about 25% against measured oxides. That one was 1.6 to 1.8 times too high for five of nine films with much La or Zr, and only 0.4 to 0.6 of the four highest measured constants, those of Nb₂O₅, SrTa₂O₆, LaLuO₃ and a bismuth borate.", "electronic_dielectric_constant": 2.42, "static_dielectric_constant": 6.91, "mean_born_charges_e": {"Al": 2.65, "Na": 1.1, "O": -1.69, "Si": 3.03}}, "run_times": ["r²SCAN+rVV10 relaxation, perturbation theory with a field and Allen–Feldman sums in our DFT code (104 atoms): 497 s on 16 vCPUs (AMD EPYC)."]}